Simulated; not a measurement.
{"series": "Ions by the loss of O from Ge(O)Meₙ, in the gas", "what_changes": "the number of Me ligands, n", "about": "These values are gathered from the members' own records, and the series may have further members that aren't given here. A pair of members is compared in the methods that have both. The methods disagree on it if two put it in opposite orders, each by more than any stated margin, and it's otherwise too close to tell if one is within that margin. Signs are counted likewise. A percentage is null where the mean size is within the margin. Agreement between methods doesn't show that they're right.", "quantities": [{"quantity": "the threshold at 0 K of dissociative attachment, with the electron on what is lost, in eV", "methods_and_checks": ["A threshold is the least energy that an electron has to bring for the parts at rest, with no barrier or resonance calculated, and a negative one means that the step gives out energy. Single points in PySCF, in a triple-zeta basis with diffuse functions (quadruple zeta for CCSD(T)), on ωB97X-D3(BJ) structures, with a shared spin–orbit shift and, unless the value is vertical, zero-point energy. A member may never have been made. Each ion has the lowest form that any start reached. Other isomers weren't searched for, and may lie lower. Thresholds of attachment aren't checked against measurements."], "members": [{"member": "e⁻ + GeO → Ge + O⁻", "note": "One determinant may give only part of the spin–orbit lowering of the free Ge, so thresholds that produce it may be too high.", "ωB97M-V": 5.16, "PBE0-D3(BJ)": 5.09, "r²SCAN-D4": 5.26, "B2GP-PLYP-D3(BJ)": 5.42, "CCSD(T)": 5.4}, {"member": "e⁻ + Ge(O)Me → GeMe + O⁻", "ωB97M-V": 3.06, "PBE0-D3(BJ)": 3.19, "r²SCAN-D4": 3.39, "B2GP-PLYP-D3(BJ)": 3.26, "CCSD(T)": 3.3}, {"member": "e⁻ + Ge(O)Me2 → GeMe2 + O⁻", "note": "GeMe2 keeps 1 imaginary mode, of up to 65i cm⁻¹, which pushing the atoms that way didn't remove.", "ωB97M-V": 3.19, "PBE0-D3(BJ)": 3.32, "r²SCAN-D4": 3.44, "B2GP-PLYP-D3(BJ)": 3.46, "CCSD(T)": 3.47}], "agreement": {"margin": 0.05, "all methods": {"on_each_member's_sign": {"agree": 3, "disagree": 0}, "on_each_pair's_order": {"agree": 2, "disagree": 0, "too_close_to_tell": 1}}, "PBE0-D3(BJ) against ωB97M-V": {"on_each_member's_sign": {"agree": 3, "disagree": 0}, "on_each_pair's_order": {"agree": 3, "disagree": 0}, "mean_difference": 0.0633, "mean_absolute_difference_as_percent_of_the_mean_size": 2.9, "mean_absolute_difference_in_changes_between_members_as_percent_of_their_mean_size": 9.5}, "r²SCAN-D4 against ωB97M-V": {"on_each_member's_sign": {"agree": 3, "disagree": 0}, "on_each_pair's_order": {"agree": 2, "disagree": 0, "too_close_to_tell": 1}, "mean_difference": 0.227, "mean_absolute_difference_as_percent_of_the_mean_size": 6.0, "mean_absolute_difference_in_changes_between_members_as_percent_of_their_mean_size": 11.0}, "B2GP-PLYP-D3(BJ) against ωB97M-V": {"on_each_member's_sign": {"agree": 3, "disagree": 0}, "on_each_pair's_order": {"agree": 3, "disagree": 0}, "mean_difference": 0.243, "mean_absolute_difference_as_percent_of_the_mean_size": 6.4, "mean_absolute_difference_in_changes_between_members_as_percent_of_their_mean_size": 3.3}, "CCSD(T) against ωB97M-V": {"on_each_member's_sign": {"agree": 3, "disagree": 0}, "on_each_pair's_order": {"agree": 3, "disagree": 0}, "mean_difference": 0.253, "mean_absolute_difference_as_percent_of_the_mean_size": 6.7, "mean_absolute_difference_in_changes_between_members_as_percent_of_their_mean_size": 1.9}}}, {"quantity": "the threshold at 0 K of dissociative ionisation, in eV", "methods_and_checks": ["A threshold is the least energy that an electron has to bring for the parts at rest, with no barrier or resonance calculated, and a negative one means that the step gives out energy. Single points in PySCF, in a triple-zeta basis with diffuse functions (quadruple zeta for CCSD(T)), on ωB97X-D3(BJ) structures, with a shared spin–orbit shift and, unless the value is vertical, zero-point energy. A member may never have been made. Each ion has the lowest form that any start reached. Other isomers weren't searched for, and may lie lower. The check that follows covers only the members that are marked as within it. On 16 measured thresholds of dissociative ionisation (of halomethanes, three hydrides and three carbonyls), ωB97M-V is off by a mean of 0.25 eV (2.1%), which passes the limit of 3% that was set beforehand, as do its trends."], "members": [{"member": "e⁻ + GeO → Ge⁺ + O + 2 e⁻", "ωB97M-V": 14.28, "PBE0-D3(BJ)": 14.29, "r²SCAN-D4": 14.71, "B2GP-PLYP-D3(BJ)": 14.51, "CCSD(T)": 14.59}, {"member": "e⁻ + Ge(O)Me → GeMe⁺ + O + 2 e⁻", "ωB97M-V": 11.43, "PBE0-D3(BJ)": 11.58, "r²SCAN-D4": 12.0, "B2GP-PLYP-D3(BJ)": 11.59, "CCSD(T)": 11.7}, {"member": "e⁻ + Ge(O)Me2 → GeMe2⁺ + O + 2 e⁻", "ωB97M-V": 12.5, "PBE0-D3(BJ)": 12.42, "r²SCAN-D4": 12.65, "B2GP-PLYP-D3(BJ)": 12.64, "CCSD(T)": 12.82}], "agreement": {"margin": 0.05, "all methods": {"on_each_member's_sign": {"agree": 3, "disagree": 0}, "on_each_pair's_order": {"agree": 3, "disagree": 0}}, "PBE0-D3(BJ) against ωB97M-V": {"on_each_member's_sign": {"agree": 3, "disagree": 0}, "on_each_pair's_order": {"agree": 3, "disagree": 0}, "mean_difference": 0.0267, "mean_absolute_difference_as_percent_of_the_mean_size": 0.6, "mean_absolute_difference_in_changes_between_members_as_percent_of_their_mean_size": 8.1}, "r²SCAN-D4 against ωB97M-V": {"on_each_member's_sign": {"agree": 3, "disagree": 0}, "on_each_pair's_order": {"agree": 3, "disagree": 0}, "mean_difference": 0.383, "mean_absolute_difference_as_percent_of_the_mean_size": 3.0, "mean_absolute_difference_in_changes_between_members_as_percent_of_their_mean_size": 14.7}, "B2GP-PLYP-D3(BJ) against ωB97M-V": {"on_each_member's_sign": {"agree": 3, "disagree": 0}, "on_each_pair's_order": {"agree": 3, "disagree": 0}, "mean_difference": 0.177, "mean_absolute_difference_as_percent_of_the_mean_size": 1.4, "mean_absolute_difference_in_changes_between_members_as_percent_of_their_mean_size": 3.2}, "CCSD(T) against ωB97M-V": {"on_each_member's_sign": {"agree": 3, "disagree": 0}, "on_each_pair's_order": {"agree": 3, "disagree": 0}, "mean_difference": 0.3, "mean_absolute_difference_as_percent_of_the_mean_size": 2.4, "mean_absolute_difference_in_changes_between_members_as_percent_of_their_mean_size": 1.8}}}, {"quantity": "the threshold at 0 K of dissociative attachment, with the electron on what remains, in eV", "methods_and_checks": ["A threshold is the least energy that an electron has to bring for the parts at rest, with no barrier or resonance calculated, and a negative one means that the step gives out energy. Single points in PySCF, in a triple-zeta basis with diffuse functions (quadruple zeta for CCSD(T)), on ωB97X-D3(BJ) structures, with a shared spin–orbit shift and, unless the value is vertical, zero-point energy. A member may never have been made. Each ion has the lowest form that any start reached. Other isomers weren't searched for, and may lie lower. Thresholds of attachment aren't checked against measurements."], "members": [{"member": "e⁻ + GeO → Ge⁻ + O", "ωB97M-V": 5.47, "PBE0-D3(BJ)": 5.15, "r²SCAN-D4": 5.32, "B2GP-PLYP-D3(BJ)": 5.63, "CCSD(T)": 5.52}, {"member": "e⁻ + Ge(O)Me → GeMe⁻ + O", "ωB97M-V": 3.82, "PBE0-D3(BJ)": 3.71, "r²SCAN-D4": 3.91, "B2GP-PLYP-D3(BJ)": 3.89, "CCSD(T)": 3.86}, {"member": "e⁻ + Ge(O)Me2 → GeMe2⁻ + O", "ωB97M-V": 4.2, "PBE0-D3(BJ)": 4.11, "r²SCAN-D4": 4.24, "B2GP-PLYP-D3(BJ)": 4.34, "CCSD(T)": 4.32}], "agreement": {"margin": 0.05, "all methods": {"on_each_member's_sign": {"agree": 3, "disagree": 0}, "on_each_pair's_order": {"agree": 3, "disagree": 0}}, "PBE0-D3(BJ) against ωB97M-V": {"on_each_member's_sign": {"agree": 3, "disagree": 0}, "on_each_pair's_order": {"agree": 3, "disagree": 0}, "mean_difference": -0.173, "mean_absolute_difference_as_percent_of_the_mean_size": 3.9, "mean_absolute_difference_in_changes_between_members_as_percent_of_their_mean_size": 13.9}, "r²SCAN-D4 against ωB97M-V": {"on_each_member's_sign": {"agree": 3, "disagree": 0}, "on_each_pair's_order": {"agree": 3, "disagree": 0}, "mean_difference": -0.00667, "mean_absolute_difference_as_percent_of_the_mean_size": 2.1, "mean_absolute_difference_in_changes_between_members_as_percent_of_their_mean_size": 14.5}, "B2GP-PLYP-D3(BJ) against ωB97M-V": {"on_each_member's_sign": {"agree": 3, "disagree": 0}, "on_each_pair's_order": {"agree": 3, "disagree": 0}, "mean_difference": 0.123, "mean_absolute_difference_as_percent_of_the_mean_size": 2.7, "mean_absolute_difference_in_changes_between_members_as_percent_of_their_mean_size": 5.5}, "CCSD(T) against ωB97M-V": {"on_each_member's_sign": {"agree": 3, "disagree": 0}, "on_each_pair's_order": {"agree": 3, "disagree": 0}, "mean_difference": 0.07, "mean_absolute_difference_as_percent_of_the_mean_size": 1.6, "mean_absolute_difference_in_changes_between_members_as_percent_of_their_mean_size": 4.8}}}]}